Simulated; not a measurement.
{"formula": "Sr2ZnGa5", "space_group": "Cmcm", "property": "Bader charges", "method": {"name": "r²SCAN, with Bader's analysis of the density", "program": "our DFT code", "known_error": "In our tests on over 100 crystals, our DFT code's and VASP's mean charges of an element differed by 0.01 e in the median, and by about 0.3 e at most, in perchlorates, where our DFT code's match a calculation with all the electrons."}, "notes": ["Sites are numbered by element in the order of the structure's list, and are given only where an element's atoms differ by 0.05 e or more.", "A Bader charge is not an oxidation state: in a salt it's usually smaller, and in an alloy it also counts how the atoms share the space.", "Our own script averages the atoms' charges, and gives any maximum of the density on a bond between two like atoms of a non-metal or metalloid to those atoms.", "Electrons between the atoms, as in an electride, count as an atom's unless the density has a maximum there."], "structure": {"cell": {"a": 4.319, "b": 18.591, "c": 9.044}, "sites": [["Sr", "4a", 0, 0, 0], ["Sr", "4c", 0, 0.2117, 0.25], ["Zn", "4c", 0, 0.568, 0.25], ["Ga", "4c", 0, 0.4262, 0.25], ["Ga", "8f", 0, 0.1741, 0.6114], ["Ga", "8f", 0, 0.3627, 0.5116]], "relaxed_in": "r²SCAN", "starting_structure": "a calculated one from the Alexandria database"}, "values": {"mean_charges_e": {"Sr": 1.36, "Zn": -0.5, "Ga": -0.44}, "charges_of_unlike_sites_e": {"Ga1": -0.4, "Ga2": -0.37, "Ga3": -0.54}, "mean_basin_volumes_Å3": {"Sr": 19.7, "Zn": 25.1, "Ga": 23.4}}, "ground_state": {"method": "r²SCAN", "program": "our DFT code", "energy_above_hull_meV_per_atom": 71, "magnetic_order": "none"}, "run_times": {"this_property": ["Our DFT code, r²SCAN single point with Bader charges (16 atoms, 270 k-points): 24 s on 16 vCPUs (Intel Xeon)."]}}